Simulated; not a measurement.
{"formula": "V6W5Al", "space_group": "Cmmm", "property": "relaxed structure and formation energy", "method": {"name": "r²SCAN", "program": "dft", "known_error": "On alloys and other crystals with few anions or none in our tests, it missed measured formation enthalpies by 0.05 eV per atom and volumes by 1.5% on average. Its competing phases and elements may have used any of our builds. Put on one zero, their energies agreed within 0.13 meV per atom in nine of ten, but about one magnetic run in fifty ended in another state."}, "notes": ["A learned potential took the relaxation's first steps, and DFT finished it. No distortion of lower symmetry was looked for, except any that an order of spins or orbitals brings, so the crystal may be unstable against one.", "The values with spin–orbit coupling rest on a further run, with no atom moved. All the others leave it out.", "The hull is built from a list of measured and predicted phases of these elements, in the same method. Most of those were relaxed by a learned potential and then loosely by DFT, which in a few left the potential's cell as it was.", "In our tests the cohesive energies of 22 transition metals missed by 0.4 eV per atom on average, and a compound carries its elements' errors in proportion.", "The states at the Fermi level are averaged over about 0.1 eV.", "A label such as V1 counts that element's sites, in the structure's order.", "The formation energy is relative to bcc V, bcc W and fcc Al."], "structure": {"cell": {"a": 4.326, "b": 13.058, "c": 6.122}, "sites": [["V", "4k", 0, 0, 0.2419], ["V", "8n", 0, 0.3317, 0.2495], ["W", "2b", 0.5, 0, 0], ["W", "4i", 0, 0.1661, 0], ["W", "4j", 0, 0.163, 0.5], ["Al", "2c", 0.5, 0, 0.5]], "relaxed_in": "r²SCAN", "before_relaxation": {"source": "a calculated one from the Alexandria database", "space_group": "Cmmm", "cell": {"a": 4.356, "b": 13.118, "c": 6.158}, "sites": [["V", "4k", 0, 0, 0.2423], ["V", "8n", 0, 0.3316, 0.2494], ["W", "2b", 0.5, 0, 0], ["W", "4i", 0, 0.1663, 0], ["W", "4j", 0, 0.1631, 0.5], ["Al", "2c", 0.5, 0, 0.5]]}}, "values": {"formation_energy_eV_per_atom": -0.105, "energy_above_hull_meV_per_atom": 50, "cohesive_energy_eV_per_atom": 6.06, "band_gap_eV": 0.0, "states_at_fermi_level_per_eV_per_atom": 0.94, "unenhanced_sommerfeld_coefficient_mJ_per_K2_per_mol_of_atoms": 2.21, "density_g_per_cm3": 12.02, "volume_Å3_per_atom": 14.41, "magnetic_order": "none", "formation_energy_with_spin_orbit_eV_per_atom": -0.096, "band_gap_with_spin_orbit_eV": 0.0, "states_at_fermi_level_with_spin_orbit_per_eV_per_atom": 0.91, "dimensions_of_bonding": 3, "is_polar": false, "nearest_neighbours_Å": {"V–W": 2.62, "V–Al": 2.68}, "neighbours": {"V1": "6 W (2 at 2.62, 2 at 2.63 and 2 at 2.65 Å), 2 Al at 2.68 Å and 6 V (1 at 2.96, 4 at 3.08 and 1 at 3.16 Å)", "V2": "7 W (5 at 2.65 and 2 at 2.68 Å), 1 Al at 2.68 Å and 6 V at 3.04 to 3.08 Å", "W1": "8 V (4 at 2.62 and 4 at 2.68 Å), 2 Al at 3.06 Å and 4 W at 3.06 Å", "W2": "8 V (2 at 2.63 and 6 at 2.65 Å) and 6 W (4 at 3.06 and 2 at 3.08 Å)", "W3": "8 V (6 at 2.65 and 2 at 2.68 Å), 2 Al at 3.03 Å and 4 W (2 at 3.06 and 2 at 3.14 Å)", "Al": "8 V at 2.68 Å and 6 W (4 at 3.03 and 2 at 3.06 Å)"}, "lowest_mixture_of_other_formulas": [{"formula": "VW2", "space_group": "I4/mmm", "share_of_atoms": 0.417, "formation_energy_eV_per_atom": -0.096, "structure_is_from": "OQMD"}, {"formula": "V3Al", "space_group": "Fm-3m", "share_of_atoms": 0.333, "formation_energy_eV_per_atom": -0.278, "structure_is_from": "our own calculations"}, {"formula": "V4W5", "space_group": "C2/m", "share_of_atoms": 0.25, "formation_energy_eV_per_atom": -0.09, "structure_is_from": "OQMD"}], "energy_above_that_mixture_meV_per_atom": 50}, "notes_on_the_results": {"notes": ["Another structure of this formula, one built by analogy with a form of V₆Cr₅Al, in space group Immm, lies 12 meV per atom below the crystal. That structure has a formation energy of −0.118 eV per atom and 14.4 Å³ per atom, and is listed with 12 atoms in its primitive cell. On its own mesh of k-points, that structure's gap is zero in r²SCAN.", "No lower state came from starting with parallel or opposed spins."]}, "run_times": {"relaxation_and_ground_state": ["The learned potential PET-OMat, first guess at the structure, which DFT may not use (12 atoms): 11 s on 4 vCPUs (Intel Xeon).", "r²SCAN single point, 8 runs (12 atoms): from 17 s (192 k-points, light settings) to 57 s (192 k-points, spin-polarised, light settings) on 4 vCPUs (Intel Xeon), summing to 4.6 min.", "r²SCAN single point, 3 runs: from 7 s (12 atoms, 540 k-points) to 20 s (24 atoms, 96 k-points, spin-polarised, light settings) on 16 vCPUs (AMD EPYC), summing to 37 s.", "r²SCAN relaxation, 2 runs (12 atoms): 10 s (216 k-points, 5 steps) and 11 s (540 k-points, 4 steps) on 16 vCPUs (AMD EPYC).", "r²SCAN single point with band energies (12 atoms, 270 k-points, bands at 238 k-points): 10 s on 16 vCPUs (AMD EPYC).", "r²SCAN single point with density of states (12 atoms, 144 k-points, 1,152-point k-mesh for the density of states): 10 s on 16 vCPUs (AMD EPYC).", "r²SCAN+SOC single point with density of states (12 atoms, 144 k-points, 1,152-point k-mesh for the density of states): 33 s on 16 vCPUs (AMD EPYC).", "Together these used 49 vCPU-minutes."]}}